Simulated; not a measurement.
{"formula": "Sc2Pt4GaAl", "space_group": "P4/mmm", "property": "plasma frequency and Fermi velocity", "method": {"name": "r²SCAN", "program": "The DFT code and BoltzTraP2 26.3.1", "known_error": "In our tests on 28 metals, its plasma frequencies missed the measured ones by 13% in the median and were mostly too high, most of all in the magnets Fe and FeSn, at 1.7 and 2.6 times the measured."}, "notes": ["BoltzTraP2 interpolated the bands from 165 irreducible k-points. The sums over the Fermi surface are at 300 K, without spin–orbit coupling. The plasma frequency is Drude's, unscreened. All electrons are taken to have one mean free path λ, which isn't calculated. Correlations that make electrons heavier are left out."], "caution": "The crystal's structure or ground state is in some doubt; see the notes after the results.", "structure": {"cell": {"a": 4.475, "c": 6.411}, "sites": [["Sc", "1a", 0, 0, 0], ["Sc", "1d", 0.5, 0.5, 0.5], ["Pt", "4i", 0, 0.5, 0.2458], ["Ga", "1b", 0, 0, 0.5], ["Al", "1c", 0.5, 0.5, 0]], "relaxed_in": "r²SCAN", "starting_structure": "a calculated one from the Open Quantum Materials Database"}, "values": {"plasma_frequency_eV": 6.08, "rms_fermi_velocity_1e5_m_per_s": 7.45, "resistivity_times_mean_free_path_1e-16_ohm_m2": 10.2, "lowest_plasma_frequency_eV": 6.06, "highest_plasma_frequency_eV": 6.13, "resistivity_times_mean_free_path_along_best_axis_1e-16_ohm_m2": 10.1, "resistivity_times_mean_free_path_along_worst_axis_1e-16_ohm_m2": 10.2}, "ground_state": {"method": "r²SCAN", "program": "dft", "energy_above_hull_meV_per_atom": 92, "magnetic_order": "none"}, "notes_on_the_results": {"notes": ["The plasma frequency is 6.06 eV in the ab plane and 6.13 along c, with a root mean square of 6.08. On their own k-mesh, these sums have 0.41 states per eV and atom at the Fermi level.", "The resistivity times λ is 10.2 × 10⁻¹⁶ Ω m² in the ab plane and 10.1 along c, with a harmonic mean of 10.2.", "The remaining notes are on the crystal's structure and ground state.", "Started from a learned potential's guess instead, DFT relaxes the crystal into another form, with space group P4/mmm and 15.80 Å³ per atom, which is 8 meV per atom lower, and which the energy above the hull doesn't count."]}, "run_times": {"this_property": ["r²SCAN single point with band energies, 2 runs (8 atoms, 384 k-points): 24 s (bands at 72 k-points) and 28 s (bands at 165 k-points) on 4 vCPUs (Intel Xeon).", "r²SCAN single point with band energies (8 atoms, 384 k-points, bands at 320 k-points): 17 s on 16 vCPUs (Intel Xeon).", "BoltzTraP2, band interpolation and Boltzmann transport, 2 runs (8 atoms, 6 bands): 10 s (72 irreducible k-points) and 11 s (165 irreducible k-points) on 4 vCPUs (AMD EPYC).", "Together these used 9.4 vCPU-minutes."]}}